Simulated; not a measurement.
{"material": "amorphous SiO₂/largely crystalline HfO₂ with an oxide layer of Pb", "family": "dipole layers between amorphous silica and largely crystalline hafnia", "design": {"dopant": "Pb", "codopant": null, "share": 50}, "added_cations_1e14_per_cm2": {"Pb": 7.26}, "method": "Learned potentials made this structure. NEP89 quenched the two films, and PET-MAD relaxed them, and then, with every mass set to 25 u, melted the middle of the stack at 5000 K, held it at 3200 K for 4.5 ps, cooled it to 1400 K in 9 ps and then to 100 K, and relaxed it. r²SCAN at 500 eV (PAW, Γ point, dipole correction) then relaxed it for up to 12 steps, towards 0.12 eV/Å. Atoms tagged 0 stayed where the potentials put them, and those tagged 2 moved as one body. The undoped stacks' and crystalline oxides' values were calculated beforehand in the DFT code, with the same PAW files. A threshold shift is the vacuum step of a blank, which is the same stack with a layer of HfO₂, less this stack's.", "check_against_measurements": "This method missed its check: for six elements, differences between mean shifts were 0.32 V off, where 0.25 was allowed and predicting no change gives 0.44. That supports a large change's direction, and not its size. The other quantities are unchecked. No measured shift was compared for Pb.", "limits": "There is no silicon channel, gate metal or fixed charge, and the layer was put at the interface by hand. The potentials have no explicit long-range electrostatics. PET-MAD's energies favour large dipoles more than r²SCAN's do, so it probably exaggerates differences between layers. The slab's free faces can set its gap. The melt's height is fixed by an assumed volume for each oxide, which the added thickness mostly repeats.", "note": "This is one small glass. Its step scatters from glass to glass by 0.6 to 1.2 V, depending on the layer, so only the mean of many is a prediction. A state's shares are as the DFT code divides it among the atoms, and another division would give other shares.", "zero_of_the_shifts": "The blank only adds HfO₂ to HfO₂, which should shift nothing, yet its vacuum step lies 0.26 ± 0.05 V from that of the stack with no layer, for an unknown cause. So the zero of these shifts is unsure by about that much, and those from the blank were mostly more negative than the measured ones.", "threshold_shift_of_all_cells_V": {"mean": -0.876, "standard_error": 0.071, "cells": 128, "mean_from_the_stack_with_no_layer": -0.611}, "r2SCAN": {"vacuum_step_hafnia_less_silica_eV": -0.138, "slab_gap_eV": 3.275, "highest_filled_state_shares": {"Si": 0.0, "O": 0.95, "Hf": 0.05, "Pb": 0.0}, "lowest_empty_state_shares": {"Si": 0.01, "O": 0.4, "Hf": 0.08, "Pb": 0.52}, "threshold_shift_V": -1.462, "largest_force_left_eV_per_angstrom": 0.153, "dopants": {"Pb": {"effective_coordination_number": 3.57, "oxygen_bond_angstrom": 2.352, "share_of_its_oxygens_on_Si": 0.38, "share_of_its_oxygens_on_Hf": 0.62}}, "Si_O_Si_bridges": 43, "oxygens_on_one_Si": 10, "O_O_bonds": 0}, "structure_from_the_learned_potentials": {"cell_angstrom": [10.5, 10.5, 30.0], "elements": "Si Si Si Si O Si O O O O O O O O Si O Si O O O O Si Si O Si O Si Si O Si O Si O O Si O O Si Si O Si O O O Si O Si O O O O O O O O Si O O O Si O O O O O O Si O O O Si O O O O Hf Hf Hf O O Hf O Hf O Hf O O Hf O O Hf Hf O O Hf Hf O O Hf Hf O O O O Hf O O Hf O Hf O O Hf O O O O O O O Hf O O O O Hf Hf O O O O O Hf Hf O O O O O O O O Hf Hf Pb O Pb Pb O O Pb Pb O O Pb O O Pb O Pb", "tags": "1011010101001010100110011001000000101001000111001101111100101101010111101222222221111221111221211111112211122121212122121112112122111222121222221111111111111111", "positions_angstrom": [[5.617, 0.403, 11.842], [0.029, 0.477, 6.44], [3.661, 2.692, 11.93], [1.826, 2.98, 9.722], [0.359, 4.674, 5.801], [8.324, 1.471, 10.747], [9.82, 3.483, 7.823], [9.515, 1.567, 11.856], [0.684, 6.24, 8.01], [6.929, 1.326, 11.564], [0.181, 1.954, 5.788], [3.672, 9.9, 8.092], [1.23, 8.17, 12.154], [10.15, 7.222, 5.812], [4.402, 4.095, 9.626], [7.643, 7.976, 5.89], [0.009, 5.544, 9.318], [6.54, 6.491, 7.688], [8.519, 3.264, 5.52], [5.211, 10.368, 10.347], [6.558, 2.022, 16.463], [5.299, 6.483, 8.7], [2.772, 0.63, 7.491], [1.45, 4.07, 14.583], [10.333, 0.621, 12.961], [7.267, 3.893, 7.742], [9.726, 9.904, 8.961], [2.556, 4.927, 13.767], [4.418, 3.445, 8.191], [9.18, 8.419, 6.316], [9.658, 9.838, 5.64], [4.358, 3.107, 6.621], [4.987, 6.878, 5.609], [2.139, 1.494, 8.719], [0.628, 6.687, 12.153], [1.559, 10.446, 6.648], [5.747, 9.876, 13.067], [0.732, 6.16, 6.38], [6.57, 6.749, 6.099], [5.048, 7.962, 9.364], [3.713, 6.039, 6.272], [9.44, 8.628, 7.935], [3.912, 6.239, 7.876], [4.772, 3.096, 10.816], [4.22, 9.352, 9.559], [4.879, 10.215, 16.572], [8.556, 4.02, 8.697], [9.779, 0.637, 7.884], [4.332, 1.319, 12.46], [2.345, 2.987, 18.782], [2.232, 6.563, 5.879], [0.478, 3.965, 9.785], [5.387, 5.356, 9.833], [1.204, 0.156, 12.157], [8.321, 2.887, 9.894], [1.466, 9.412, 11.161], [7.074, 5.351, 5.449], [8.817, 5.601, 9.02], [9.892, 6.493, 13.148], [9.993, 3.36, 6.212], [0.249, 6.449, 10.594], [2.206, 2.436, 11.222], [3.708, 4.437, 5.924], [0.481, 9.497, 9.868], [3.584, 1.677, 6.532], [3.292, 5.915, 14.807], [7.146, 3.866, 6.118], [2.801, 4.308, 9.659], [2.951, 9.238, 10.564], [8.568, 0.048, 9.941], [6.147, 0.575, 17.042], [5.812, 2.971, 5.887], [4.139, 4.788, 17.194], [0.702, 6.557, 24.498], [7.705, 6.556, 24.491], [4.205, 10.438, 23.02], [5.954, 2.602, 24.121], [7.704, 10.44, 23.022], [5.954, 4.073, 22.728], [9.456, 6.601, 22.535], [9.453, 2.602, 24.128], [3.746, 1.986, 15.242], [4.209, 9.417, 18.705], [0.227, 1.64, 14.165], [9.322, 5.846, 16.685], [5.955, 6.6, 22.535], [9.455, 4.073, 22.737], [3.996, 4.183, 19.19], [2.272, 5.594, 18.79], [0.776, 6.307, 16.535], [7.648, 9.645, 19.045], [7.705, 5.188, 23.018], [7.7, 3.75, 24.548], [0.703, 5.358, 20.915], [0.704, 5.19, 23.024], [7.783, 4.266, 19.259], [4.061, 2.691, 20.617], [5.855, 0.637, 18.708], [0.719, 4.12, 19.309], [2.442, 1.381, 20.368], [3.61, 3.867, 13.05], [6.067, 8.45, 18.61], [2.451, 1.353, 22.538], [2.453, 9.326, 22.737], [9.484, 1.542, 20.431], [0.689, 0.185, 20.813], [4.275, 0.226, 20.807], [0.702, 10.44, 23.024], [5.956, 1.35, 22.538], [2.51, 6.787, 20.503], [2.45, 6.604, 22.54], [5.909, 3.497, 19.11], [4.204, 5.188, 23.019], [0.684, 2.678, 20.674], [4.206, 6.555, 24.494], [7.624, 0.098, 20.831], [9.453, 9.324, 22.732], [4.205, 3.747, 24.546], [7.735, 2.632, 20.61], [5.955, 9.322, 22.731], [5.84, 1.743, 20.492], [2.601, 0.202, 18.722], [7.951, 5.462, 20.798], [0.704, 1.307, 24.499], [9.77, 5.569, 18.759], [9.593, 6.754, 20.447], [2.454, 2.602, 24.124], [9.197, 4.143, 15.708], [7.703, 8.998, 24.548], [0.701, 9.0, 24.549], [9.469, 3.076, 18.746], [0.796, 7.853, 20.275], [2.719, 6.282, 16.775], [2.453, 7.852, 24.125], [4.205, 8.997, 24.548], [0.704, 3.75, 24.551], [8.817, 8.136, 19.3], [7.704, 1.307, 24.497], [3.667, 8.228, 20.122], [4.203, 1.305, 24.493], [2.454, 4.074, 22.735], [9.453, 1.353, 22.541], [5.954, 7.85, 24.121], [9.453, 7.851, 24.121], [6.231, 7.163, 16.746], [9.483, 9.888, 13.501], [9.87, 3.91, 13.574], [8.236, 8.107, 13.59], [9.312, 0.428, 18.758], [3.334, 8.029, 17.396], [0.653, 9.372, 18.611], [3.906, 10.264, 14.455], [8.371, 7.332, 15.816], [4.007, 5.37, 20.789], [5.242, 3.644, 15.453], [7.432, 5.444, 17.64], [7.517, 10.2, 17.009], [8.963, 1.736, 16.587], [1.818, 5.644, 12.523], [1.736, 2.257, 15.922]]}, "structure_after_r2SCAN": {"cell_angstrom": [10.5, 10.5, 30.0], "elements": "Si Si Si Si O Si O O O O O O O O Si O Si O O O O Si Si O Si O Si Si O Si O Si O O Si O O Si Si O Si O O O Si O Si O O O O O O O O Si O O O Si O O O O O O Si O O O Si O O O O Hf Hf Hf O O Hf O Hf O Hf O O Hf O O Hf Hf O O Hf Hf O O Hf Hf O O O O Hf O O Hf O Hf O O Hf O O O O O O O Hf O O O O Hf Hf O O O O O Hf Hf O O O O O O O O Hf Hf Pb O Pb Pb O O Pb Pb O O Pb O O Pb O Pb", "tags": "1011010101001010100110011001000000101001000111001101111100101101010111101222222221111221111221211111112211122121212122121112112122111222121222221111111111111111", "positions_angstrom": [[5.653, 0.326, 11.765], [0.029, 0.477, 6.44], [3.68, 2.569, 11.882], [1.834, 2.968, 9.721], [0.359, 4.674, 5.801], [8.326, 1.455, 10.739], [9.82, 3.483, 7.823], [9.516, 1.499, 11.843], [0.684, 6.24, 8.01], [6.938, 1.305, 11.557], [0.181, 1.954, 5.788], [3.672, 9.9, 8.092], [1.374, 8.068, 12.096], [10.15, 7.222, 5.812], [4.409, 4.081, 9.632], [7.643, 7.976, 5.89], [0.015, 5.53, 9.319], [6.54, 6.491, 7.688], [8.519, 3.264, 5.52], [5.29, 10.368, 10.234], [6.55, 1.282, 16.213], [5.299, 6.483, 8.7], [2.772, 0.63, 7.491], [1.638, 4.079, 14.749], [10.358, 0.569, 12.943], [7.267, 3.893, 7.742], [9.726, 9.904, 8.961], [2.65, 4.84, 13.716], [4.418, 3.445, 8.191], [9.18, 8.419, 6.316], [9.658, 9.838, 5.64], [4.358, 3.107, 6.621], [4.987, 6.878, 5.609], [2.139, 1.494, 8.719], [0.678, 6.622, 12.152], [1.559, 10.446, 6.648], [5.786, 9.721, 12.908], [0.732, 6.16, 6.38], [6.57, 6.749, 6.099], [5.056, 7.952, 9.36], [3.713, 6.039, 6.272], [9.44, 8.628, 7.935], [3.912, 6.239, 7.876], [4.784, 3.06, 10.795], [4.252, 9.354, 9.531], [4.807, 9.511, 16.212], [8.556, 4.02, 8.697], [9.779, 0.637, 7.884], [4.34, 1.183, 12.341], [2.272, 2.13, 18.513], [2.232, 6.563, 5.879], [0.488, 3.951, 9.77], [5.387, 5.349, 9.827], [1.178, 0.055, 12.113], [8.329, 2.875, 9.889], [1.497, 9.338, 11.119], [7.074, 5.351, 5.449], [8.817, 5.601, 9.02], [9.953, 6.526, 13.159], [9.993, 3.36, 6.212], [0.243, 6.419, 10.602], [2.21, 2.37, 11.192], [3.708, 4.437, 5.924], [0.486, 9.441, 9.841], [3.584, 1.677, 6.532], [3.396, 5.887, 14.667], [7.146, 3.866, 6.118], [2.81, 4.295, 9.676], [2.994, 9.264, 10.541], [8.564, 0.032, 9.927], [6.078, -0.177, 16.732], [5.812, 2.971, 5.887], [3.925, 3.968, 16.82], [0.639, 5.692, 24.14], [7.642, 5.692, 24.132], [4.142, 9.573, 22.662], [5.891, 1.737, 23.762], [7.642, 9.575, 22.664], [5.892, 3.208, 22.37], [9.394, 5.736, 22.177], [9.391, 1.737, 23.769], [3.743, 1.449, 14.998], [4.184, 8.633, 18.66], [0.372, 1.655, 14.023], [9.163, 5.456, 16.574], [5.893, 5.736, 22.177], [9.392, 3.208, 22.378], [3.916, 3.351, 18.852], [2.149, 4.731, 18.457], [0.59, 6.117, 16.495], [7.658, 8.792, 18.641], [7.642, 4.323, 22.659], [7.638, 2.885, 24.19], [0.623, 4.559, 20.574], [0.642, 4.325, 22.665], [7.732, 3.45, 18.897], [4.004, 1.866, 20.288], [5.838, -0.164, 18.396], [0.623, 3.267, 19.005], [2.335, 0.567, 20.046], [3.623, 3.702, 13.038], [5.992, 7.687, 18.262], [2.388, 0.488, 22.18], [2.39, 8.461, 22.378], [9.424, 0.662, 20.071], [0.619, -0.628, 20.496], [4.242, -0.603, 20.448], [0.64, 9.575, 22.665], [5.893, 0.485, 22.179], [2.458, 5.989, 20.151], [2.388, 5.739, 22.181], [5.836, 2.702, 18.751], [4.142, 4.324, 22.661], [0.592, 1.86, 20.38], [4.143, 5.69, 24.135], [7.649, -0.806, 20.45], [9.391, 8.459, 22.373], [4.142, 2.882, 24.188], [7.674, 1.798, 20.254], [5.892, 8.457, 22.373], [5.792, 0.965, 20.154], [2.541, -0.644, 18.439], [7.896, 4.629, 20.444], [0.641, 0.442, 24.14], [9.67, 4.691, 18.482], [9.543, 5.942, 20.102], [2.391, 1.737, 23.765], [9.28, 3.834, 15.536], [7.64, 8.134, 24.19], [0.638, 8.135, 24.191], [9.406, 2.205, 18.42], [0.743, 7.042, 19.814], [2.505, 5.636, 16.548], [2.39, 6.987, 23.766], [4.142, 8.132, 24.189], [0.642, 2.885, 24.192], [8.757, 7.191, 18.744], [7.642, 0.442, 24.139], [3.732, 7.395, 20.062], [4.141, 0.44, 24.134], [2.392, 3.21, 22.376], [9.391, 0.488, 22.183], [5.892, 6.986, 23.762], [9.39, 6.986, 23.763], [5.998, 6.41, 16.402], [9.513, 9.917, 13.674], [10.025, 3.801, 13.513], [8.242, 8.0, 13.592], [9.294, -0.437, 18.352], [3.148, 7.243, 17.425], [0.702, 8.444, 18.026], [3.837, 9.791, 14.198], [8.127, 6.827, 15.571], [3.918, 4.541, 20.421], [5.33, 2.996, 15.258], [7.296, 4.769, 17.379], [7.456, 9.446, 16.621], [8.939, 0.825, 16.253], [1.804, 5.489, 12.492], [1.85, 1.993, 15.832]]}, "run_times": ["melt and quench of 2 cells with the learned potential PET-MAD, 64 runs (160 atoms): 1,930 to 5,071 s each on 4 vCPUs (AMD EPYC, Intel Xeon).", "r²SCAN relaxation, 128 runs (160 atoms): 90 to 915 s each on 16 vCPUs (AMD EPYC, Intel Xeon).", "HSE06 single point, 4 runs (160 atoms): 415 to 471 s each on 16 vCPUs (AMD EPYC)."]}